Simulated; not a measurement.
{"title": "The binding of Cl–H pairs in Cu", "host": {"structure": "face-centred cubic", "space_group": "Fm-3m (225)", "sites_in_the_supercell": 108, "its_shortest_side_Å": 10.7}, "method": "Plane-wave PAW DFT in VASP 6.6.1, at 0 K and with no zero-point energy, in one periodic supercell of the ideal crystal. The learned potential PET-MAD proposed starts, and r²SCAN relaxed them. PBEsol and RPBE are single points on those structures, scaled to each one's own volume, and might themselves prefer others. All three share r²SCAN's corrections for a denser k-mesh and for elastic images. Relaxations were at a fixed lattice, at 420 eV on a 2×2×2 shifted mesh. The pairs' began shaken, and any symmetry that they nearly ended with was then made exact. The guests' values are from final single points at 500 eV, on a 4×4×4 shifted mesh, with Gaussian smearing of 0.2 eV extrapolated to none. The denser mesh is 6×6×6 shifted, with r²SCAN's density held, so VASP warns of its stress and forces, which aren't used. The potential relaxed 33 placings of the pair, and r²SCAN 4 of those: the nearest few, and the potential's lowest. So a lower form, or a bound one further apart, can have been missed. Of the forms that the potential's lowest led to, 1 lay over 0.12 eV above r²SCAN's lowest at the relaxations' settings, and went no further. Sites are compared without the correction for images, with a replaced atom going to the bulk. No run with a guest had spin.", "definitions": "A binding energy is the total energy of the two lone guests' cells, less that of the pair's cell and the perfect one, so it's positive where they attract. It's corrected for each cell's elastic energy with its periodic images, by point dipoles in an anisotropic continuum, from r²SCAN's stresses and stiffness in all three methods. Each guest is on the site that r²SCAN found lowest for it alone, of those listed as tried, and may shift in a pair. Only the lowest place of each sort is given, and another, such as a second kind of void, can lie within 0.03 eV. The host lacks only the atoms that the guests replace. No further vacancy, antisite or third guest takes part, and nothing precipitates, though any of those may lie far lower. Spins are collinear, with no spin–orbit coupling. A relaxation volume is that by which the free crystal would swell, and a moment is that in the atom's own sphere. A guest's neighbours are the host's atoms up to 0.35 Å beyond its nearest. A lone guest's offset of under 0.1 Å from its site may only be left from a shaken start.", "lab_check": "Pairs of a substitutional and an interstitial guest missed our mark against measurements. For O with Ti, V and Ta in Nb, r²SCAN binds too weakly by 0.19, 0.14 and 0.24 eV (27, 25 and 80%), so its mean error is 37% of their mean binding, where the mark was 30%. The signs and the order are right. Those measurements (Lauf and Altstetter, Acta Metall. 27, 1979) rest on a model of trapping in alloys of a few per cent. No other host, and no interstitial but O, was checked.", "known_errors": "The cell's size is probably the largest error. Going from 108 to 256 atoms moved r²SCAN's binding energy of the closest pair by 0.004 eV (2%) for Al–Al in Cu and 0.005 (10%) for Cu–Cu in Al, but by 0.08 (48%) for Ti–O in Al, whose greatest fell by 0.06 (60%). So one of under about 0.1 eV may be the cell's, even where the methods agree. Relaxing at the coarser settings can leave 0.02 eV, which is 20% of a weak binding of 0.1 eV. In five cases, denser meshes moved r²SCAN's by up to 0.024 eV (at most 14% of a case's largest), and the other two methods', with the shared correction, by up to 0.04 (at most 42%). In two, a higher cutoff with harder datasets moved them by up to 0.008 eV (5%). Those tests moved a lone guest's relaxation volume by up to 1.3 Å³ (20%). A harder search with the same potential, from another seed, found no lower pair in 6 of 6 cases. All these tests were in Al or Cu, but for one of the self-consistent mesh in Mo. Halving the smearing moves a binding energy by 0.005 eV on average (5% of a weak one), and by up to 0.025. No second code has repeated these values.", "host's_volume_per_atom_Å³": {"r²SCAN": 11.39, "PBEsol": 11.31, "RPBE": 12.41}, "lone_guests_in_r²SCAN": {"Cl": {"site": "in place of Cu", "other_sites_tried_eV_above_it": {"between the sites": 2.42}, "neighbours_Å": "2 Cu at 2.59, 3 Cu at 2.60, 2 Cu at 2.62, 2 Cu at 2.63, 1 Cu at 2.64, 2 Cu at 2.65", "off_its_site_Å": 0.04, "Bader_charge": -0.61, "relaxation_volume_Å³": 8.8, "principal_elastic_dipoles_eV": [8.9, 9.0, 9.0]}, "H": {"site": "between the sites", "other_sites_tried_eV_above_it": {"off-centre in a vacancy of Cu": 0.87}, "neighbours_Å": "6 Cu at 1.83", "Bader_charge": -0.28, "relaxation_volume_Å³": 2.7, "principal_elastic_dipoles_eV": [2.7, 2.7, 2.7]}}, "pairs": [{"distance_Å": 2.46, "binding_energy_eV": {"r²SCAN": 0.099, "PBEsol": 0.041, "RPBE": 0.077}, "of_which_the_corrections_eV": {"for_images": 0.015, "to_the_densest_mesh": 0.007}, "r²SCAN": {"shared_neighbours": 0, "change_in_relaxation_volume_Å³": 1.0, "host's_largest_move_Å": 0.15, "Cl": {"neighbours_Å": "4 Cu at 2.36, 4 Cu at 2.66", "off_its_site_Å": 0.49, "Bader_charge": -0.61}, "H": {"neighbours_Å": "1 Cu at 1.67, 4 Cu at 1.84", "Bader_charge": -0.29}}}, {"distance_Å": 3.11, "binding_energy_eV": {"r²SCAN": 0.057, "PBEsol": 0.037, "RPBE": 0.058}, "of_which_the_corrections_eV": {"for_images": 0.012, "to_the_densest_mesh": 0.016}, "r²SCAN": {"shared_neighbours": 3, "change_in_relaxation_volume_Å³": 0.3, "host's_largest_move_Å": 0.12, "Cl": {"neighbours_Å": "3 Cu at 2.52, 6 Cu at 2.62, 3 Cu at 2.73", "off_its_site_Å": 0.13, "Bader_charge": -0.61}, "H": {"neighbours_Å": "3 Cu at 1.79, 3 Cu at 1.89", "Bader_charge": -0.29}}}, {"distance_Å": 4.03, "binding_energy_eV": {"r²SCAN": -0.037, "PBEsol": -0.035, "RPBE": -0.027}, "of_which_the_corrections_eV": {"for_images": 0.009, "to_the_densest_mesh": 0.002}, "r²SCAN": {"shared_neighbours": 1, "change_in_relaxation_volume_Å³": 0.1, "host's_largest_move_Å": 0.11, "Cl": {"neighbours_Å": "1 Cu at 2.53, 1 Cu at 2.54, 2 Cu at 2.57, 1 Cu at 2.58, 1 Cu at 2.61, 1 Cu at 2.63, 1 Cu at 2.64, 1 Cu at 2.66, 1 Cu at 2.67, 1 Cu at 2.71, 1 Cu at 2.72", "off_its_site_Å": 0.12, "Bader_charge": -0.61}, "H": {"neighbours_Å": "3 Cu at 1.81, 2 Cu at 1.83, 1 Cu at 1.86", "Bader_charge": -0.28}}}], "greatest_binding_energy_of_these_eV": {"r²SCAN": 0.099, "PBEsol": 0.041, "RPBE": 0.077}, "the_methods'_agreement": {"the_closest_form": "attracts in r²SCAN, PBEsol and RPBE", "each_method's_lowest_form": "attracts in r²SCAN, PBEsol and RPBE", "methods_that_prefer_another_form_than_r²SCAN's_by_over_0.02_eV": "none"}, "pairing_constant": {"about": "The number of pairs over the product of the lone guests' numbers, all three counted per host atom, in a dilute solution at equilibrium. It's summed over the listed forms that bind, each by its number of orientations, and has no vibrational or magnetic entropy, so it's good only to an order of magnitude at best. It's less sure where a lone guest rattles on its site, as F does in Cu, whose 24 orientations could as well count as one. The guests may not move fast enough to reach it.", "log10_at_100_°C": {"r²SCAN": 2.2, "PBEsol": 1.7, "RPBE": 2.1}, "log10_at_400_°C": {"r²SCAN": 1.7, "PBEsol": 1.4, "RPBE": 1.6}}, "atoms_near_r²SCAN's_lowest_pair_Å": "Cl 0.00 0.00 0.00; H 0.00 0.00 2.46; Cu 0.00 0.00 4.14; Cu 1.84 0.00 2.34; Cu -1.84 0.00 2.34; Cu 0.00 1.84 2.34; Cu 0.00 -1.84 2.34; Cu 1.91 0.00 -1.39; Cu -1.91 0.00 -1.39; Cu 0.00 1.91 -1.39; Cu 0.00 -1.91 -1.39; Cu 1.85 1.85 0.50; Cu -1.85 1.85 0.50; Cu 1.85 -1.85 0.50; Cu -1.85 -1.85 0.50; Cu 1.81 1.81 4.09; Cu -1.81 1.81 4.09; Cu 1.81 -1.81 4.09; Cu -1.81 -1.81 4.09; Cu 0.00 0.00 -3.14", "run_times": ["a reference's energy against its size, by r²SCAN in VASP (1 atoms): 138 s on 32 vCPUs (AMD EPYC).", "a reference's energy against its size, by PBEsol in VASP (1 atoms): 50 s on 32 vCPUs (AMD EPYC).", "a reference's energy against its size, by RPBE in VASP (1 atoms): 55 s on 32 vCPUs (AMD EPYC).", "a relaxation by r²SCAN at the quick settings, in VASP, 15 runs (108 to 109 atoms): 539 to 4,954 s each on 32 vCPUs (AMD EPYC, Intel Xeon).", "the strained host, for its stiffness, by r²SCAN in VASP, 6 runs (1 atoms): 391 to 592 s each on 32 vCPUs (AMD EPYC).", "tests of the perfect cell for a distortion and a moment, by r²SCAN in VASP (108 atoms): 4,659 s on 32 vCPUs (AMD EPYC).", "a single point by r²SCAN at the final settings, and on a denser mesh with its density held, in VASP, 9 runs (108 to 109 atoms): 1,331 to 31,127 s each on 32 vCPUs (AMD EPYC, Intel Xeon).", "a search with the learned potential PET-MAD, 8 runs: 39 to 275 s each on 8 vCPUs (AMD EPYC, Intel Xeon).", "a single point by PBEsol at the final settings, in VASP, 6 runs (108 to 109 atoms): 366 to 3,156 s each on 32 vCPUs (AMD EPYC, Intel Xeon).", "a single point by RPBE at the final settings, in VASP, 6 runs (108 to 109 atoms): 449 to 4,165 s each on 32 vCPUs (AMD EPYC, Intel Xeon)."]}